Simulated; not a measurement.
{"formula": "Hf2MnRu", "space_group": "Fm-3m", "property": "plasma frequency and Fermi velocity", "method": {"name": "r²SCAN", "program": "The DFT code and BoltzTraP2 26.3.1", "known_error": "In our tests on 28 metals, its plasma frequencies missed the measured ones by 13% in the median and were mostly too high, most of all in the magnets Fe and FeSn, at 1.7 and 2.6 times the measured."}, "notes": ["BoltzTraP2 interpolated the bands from 366 irreducible k-points. The sums over the Fermi surface are at 300 K, without spin–orbit coupling, averaged over magnetic domains. The plasma frequency is Drude's, unscreened. All electrons are taken to have one mean free path λ, which isn't calculated. Correlations that make electrons heavier are left out.", "These are the figures of the magnetic order that is given, and can change much with that order.", "The remaining notes are on the crystal's structure and ground state.", "r²SCAN can give a metal moments that are too large, or that the real one lacks, and can choose the wrong order."], "caution": "The crystal's structure or ground state is in some doubt; see the notes after the results.", "values": {"plasma_frequency_eV": 4.06, "rms_fermi_velocity_1e5_m_per_s": 4.46, "resistivity_times_mean_free_path_1e-16_ohm_m2": 14.6, "spin_polarisation_of_current_percent": 11}, "structure": {"cell": {"a": 6.445}, "sites": [["Hf", "8c", 0.25, 0.25, 0.25], ["Mn", "4a", 0, 0, 0], ["Ru", "4b", 0.5, 0.5, 0.5]], "relaxed_in": "r²SCAN", "starting_structure": "a calculated one from the Alexandria database"}, "ground_state": {"method": "r²SCAN", "program": "dft", "energy_above_hull_meV_per_atom": 104, "magnetic_order": "ferromagnetic"}, "notes_on_the_results": {"notes": ["The mean plasma frequency is 3.02 eV for the majority spin and 2.71 eV for the minority spin, which add in squares. In these sums the two spins have 0.18 and 0.35 states per eV and atom, with root-mean-square velocities of 5.77 and 3.64 × 10⁵ m/s. With one relaxation time, the current's spin polarisation is 11%, in favour of the majority spin.", "The remaining notes are on the crystal's structure and ground state.", "In its magnetic order, a distortion strains the crystal by up to 1.3% and shifts atoms by up to 0.06 Å, which is averaged out in the structure that is given."]}, "run_times": {"this_property": ["r²SCAN single point with band energies, 5 runs (8 atoms, 640 k-points, spin-polarised): from 21 s (bands at 63 k-points) to 46 s (bands at 320 k-points) on 16 vCPUs (Intel Xeon), summing to 2.8 min.", "BoltzTraP2, band interpolation and Boltzmann transport, 3 runs (8 atoms): from 9 s (14 bands, 63 irreducible k-points) to 14 s (16 bands, 366 irreducible k-points) on 4 vCPUs (AMD EPYC), summing to 33 s.", "Together these used 46 vCPU-minutes."]}}